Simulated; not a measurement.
{"material": "amorphous Zr₀.₈Sn₀.₂O₂ on 4H-SiC", "family": "amorphous insulators on GaN and silicon carbide", "design": {"channel": "4H-SiC", "host": "Zr", "guest": "Sn", "share": 0.2, "nitrogen": 0}, "what": "one periodic stack of amorphous Zr₀.₈Sn₀.₂O₂ and 4H-SiC(0001), with two interfaces", "formula": "Sn6Zr24C120H24O72Si120", "method": "Quenched from the melt with the learned potential PET-MAD, and partly relaxed in r²SCAN with the channel's inner planes held. The barriers use this stack's line-up, HSE06 edges for the channel, and dielectric-dependent PBE0 edges for the vibrating glass. The channel is two mirrored halves, whose backs are capped with hydrogen and face each other across a gap.", "check_against_measurements": {"summary": "Barriers for holes were compared with 18 photoemission values from three groups, mostly of simple oxides on GaN. A change of insulator within one group's values was 0.63 eV off, against 1.03 eV for predicting no change, but among the metal oxides alone it was hardly better than predicting no change. Barriers for electrons failed the same check (1.6 eV off, no better than no change), and oxynitrides, the interface's own dipole and the other properties are unchecked.", "properties": {"barrier for holes": {"bar": "missed, with an error in a change of 0.63 eV, where 0.5 was allowed and predicting no change gives 1.03", "least_change_taken_as_resolved": "0.65 eV"}}, "failed": {"barrier for electrons": "an error in a change of 1.63 eV, against a bar of 0.50 and 1.60 for predicting no change"}}, "known_limit": "Against 12 measured cases on GaN and SiC, ten of this method's conduction edges were within about 0.8 eV, as often high as low. MgO's was about 3 eV too low, and that of an oxide of Al and Ti 1.5 eV too high. So a change in the barrier for electrons between insulators was no better than predicting none.", "caveats": ["By our own rule, a cell is partly crystallised if its cations' strongest Bragg peak is over half a perfect crystal's. Glassy ones have 0.15 to 0.4 of it, and some lie between.", "The hybrid's gaps of these glasses can miss those of real films by about 2 eV either way. Silica's is 9.9 eV against a measured 8.9 (Afanas'ev and Stesmans, 2000), and MgO's barriers on GaN are 2.3 eV for holes and 0.1 for electrons, against a measured 1.2 and 2.8 (Supardan and colleagues, 2019)."], "quench_ps": 13.8, "partly_crystallised": false, "strongest_bragg_peak_of_the_cations": 0.377, "barriers_ev": {"electrons": -0.222, "holes": 1.966}, "r2scan_gap_at_one_k_point_ev": 2.626, "largest_force_left_ev_angstrom": 0.067, "structure_from_learned_potential": {"lattice_angstrom": [[9.228, 5.328, 0.0], [-9.228, 5.328, 0.0], [0.0, 0.0, 43.668]], "sites_fractional": [["Si", 0.0073, 0.5078, 0.628], ["Si", 0.1694, 0.84, 0.6269], ["Si", 0.0045, 0.0073, 0.6282], ["Si", 0.1716, 0.3403, 0.628], ["Si", 0.3375, 0.6765, 0.629], ["Si", 0.3369, 0.1727, 0.6283], ["Si", 0.5057, 0.5083, 0.627], ["Si", 0.6698, 0.839, 0.6261], ["Si", 0.5062, 0.0086, 0.6287], ["Si", 0.6733, 0.3424, 0.6273], ["Si", 0.8365, 0.6721, 0.627], ["Si", 0.8385, 0.1722, 0.6282], ["C", 0.1716, 0.6743, 0.6132], ["C", 0.3378, 0.0065, 0.6139], ["C", 0.1711, 0.1725, 0.6135], ["C", 0.3374, 0.5084, 0.6138], ["C", 0.5025, 0.8407, 0.6134], ["C", 0.5034, 0.3383, 0.6135], ["C", 0.6704, 0.6722, 0.6123], ["C", 0.8381, 0.0057, 0.6132], ["C", 0.6714, 0.1735, 0.6138], ["C", 0.8388, 0.5057, 0.613], ["C", 0.0031, 0.84, 0.6133], ["C", 0.0042, 0.3388, 0.6136], ["Si", 0.1676, 0.6678, 0.5701], ["Si", 0.3342, 0.0011, 0.5703], ["Si", 0.1674, 0.1675, 0.5702], ["Si", 0.3338, 0.5017, 0.5704], ["Si", 0.4997, 0.8345, 0.5702], ["Si", 0.5002, 0.3338, 0.5701], ["Si", 0.6671, 0.6673, 0.5696], ["Si", 0.8345, 0.0011, 0.57], ["Si", 0.6674, 0.1677, 0.5703], ["Si", 0.8342, 0.5006, 0.57], ["Si", 0.0004, 0.8346, 0.57], ["Si", 0.0006, 0.3342, 0.5703], ["C", 0.1667, 0.5, 0.5556], ["C", 0.3333, 0.8333, 0.5556], ["C", 0.1667, 1.0, 0.5556], ["C", 0.3333, 0.3333, 0.5556], ["C", 0.5, 0.6667, 0.5556], ["C", 0.5, 0.1667, 0.5556], ["C", 0.6667, 0.5, 0.5556], ["C", 0.8333, 0.8333, 0.5556], ["C", 0.6667, 1.0, 0.5556], ["C", 0.8333, 0.3333, 0.5556], ["C", 0.0, 0.6667, 0.5556], ["C", 0.0, 0.1667, 0.5556], ["Si", 0.1667, 0.5, 0.5122], ["Si", 0.3333, 0.8333, 0.5122], ["Si", 0.1667, 1.0, 0.5122], ["Si", 0.3333, 0.3333, 0.5122], ["Si", 0.5, 0.6667, 0.5122], ["Si", 0.5, 0.1667, 0.5122], ["Si", 0.6667, 0.5, 0.5122], ["Si", 0.8333, 0.8333, 0.5122], ["Si", 0.6667, 1.0, 0.5122], ["Si", 0.8333, 0.3333, 0.5122], ["Si", 0.0, 0.6667, 0.5122], ["Si", 0.0, 0.1667, 0.5122], ["C", 0.1667, 0.6667, 0.4978], ["C", 0.3333, 0.0, 0.4978], ["C", 0.1667, 0.1667, 0.4978], ["C", 0.3333, 0.5, 0.4978], ["C", 0.5, 0.8333, 0.4978], ["C", 0.5, 0.3333, 0.4978], ["C", 0.6667, 0.6667, 0.4978], ["C", 0.8333, 0.0, 0.4978], ["C", 0.6667, 0.1667, 0.4978], ["C", 0.8333, 0.5, 0.4978], ["C", 0.0, 0.8333, 0.4978], ["C", 0.0, 0.3333, 0.4978], ["Si", 0.1667, 0.6667, 0.4546], ["Si", 0.3333, 0.0, 0.4546], ["Si", 0.1667, 0.1667, 0.4546], ["Si", 0.3333, 0.5, 0.4546], ["Si", 0.5, 0.8333, 0.4546], ["Si", 0.5, 0.3333, 0.4546], ["Si", 0.6667, 0.6667, 0.4546], ["Si", 0.8333, 0.0, 0.4546], ["Si", 0.6667, 0.1667, 0.4546], ["Si", 0.8333, 0.5, 0.4546], ["Si", 0.0, 0.8333, 0.4546], ["Si", 0.0, 0.3333, 0.4546], ["C", 1.0, 0.5, 0.4403], ["C", 0.1667, 0.8333, 0.4403], ["C", 0.0, 0.0, 0.4403], ["C", 0.1667, 0.3333, 0.4403], ["C", 0.3333, 0.6667, 0.4403], ["C", 0.3333, 0.1667, 0.4403], ["C", 0.5, 0.5, 0.4403], ["C", 0.6667, 0.8333, 0.4403], ["C", 0.5, 1.0, 0.4403], ["C", 0.6667, 0.3333, 0.4403], ["C", 0.8333, 0.6667, 0.4403], ["C", 0.8333, 0.1667, 0.4403], ["Si", 1.0, 0.5, 0.3969], ["Si", 0.1667, 0.8333, 0.3969], ["Si", 0.0, 0.0, 0.3969], ["Si", 0.1667, 0.3333, 0.3969], ["Si", 0.3333, 0.6667, 0.3969], ["Si", 0.3333, 0.1667, 0.3969], ["Si", 0.5, 0.5, 0.3969], ["Si", 0.6667, 0.8333, 0.3969], ["Si", 0.5, 1.0, 0.3969], ["Si", 0.6667, 0.3333, 0.3969], ["Si", 0.8333, 0.6667, 0.3969], ["Si", 0.8333, 0.1667, 0.3969], ["C", 0.1667, 0.6667, 0.3825], ["C", 0.3333, 0.0, 0.3825], ["C", 0.1667, 0.1667, 0.3825], ["C", 0.3333, 0.5, 0.3825], ["C", 0.5, 0.8333, 0.3825], ["C", 0.5, 0.3333, 0.3825], ["C", 0.6667, 0.6667, 0.3825], ["C", 0.8333, 0.0, 0.3825], ["C", 0.6667, 0.1667, 0.3825], ["C", 0.8333, 0.5, 0.3825], ["C", 0.0, 0.8333, 0.3825], ["C", 0.0, 0.3333, 0.3825], ["H", 0.1667, 0.6667, 0.358], ["H", 0.3333, 0.0, 0.358], ["H", 0.1667, 0.1667, 0.358], ["H", 0.3333, 0.5, 0.358], ["H", 0.5, 0.8333, 0.358], ["H", 0.5, 0.3333, 0.358], ["H", 0.6667, 0.6667, 0.358], ["H", 0.8333, 0.0, 0.358], ["H", 0.6667, 0.1667, 0.358], ["H", 0.8333, 0.5, 0.358], ["H", 0.0, 0.8333, 0.358], ["H", 0.0, 0.3333, 0.358], ["Si", 0.999, 0.5, 0.9992], ["Si", 0.1637, 0.8319, 0.0006], ["Si", 0.9939, 0.9956, 0.9998], ["Si", 0.1625, 0.3306, 0.0002], ["Si", 0.3288, 0.6645, 0.0005], ["Si", 0.3288, 0.165, 0.0001], ["Si", 0.5009, 0.4991, 0.9997], ["Si", 0.6595, 0.8327, 0.9979], ["Si", 0.4935, 0.9954, 0.0006], ["Si", 0.6611, 0.3275, 0.9986], ["Si", 0.8317, 0.6634, 0.9991], ["Si", 0.8315, 0.1665, 0.9997], ["C", 0.1638, 0.6654, 0.015], ["C", 0.3298, 0.9997, 0.0146], ["C", 0.1622, 0.1637, 0.0142], ["C", 0.3319, 0.4973, 0.0136], ["C", 0.4958, 0.8311, 0.0148], ["C", 0.4975, 0.3312, 0.0142], ["C", 0.6659, 0.6677, 0.013], ["C", 0.8281, 0.9974, 0.0138], ["C", 0.6628, 0.1636, 0.0135], ["C", 0.8288, 0.4954, 0.0135], ["C", 0.9959, 0.8306, 0.0141], ["C", 0.9983, 0.3332, 0.0142], ["Si", 0.1661, 0.6664, 0.0577], ["Si", 0.3328, 1.0, 0.0577], ["Si", 0.1658, 0.1661, 0.0576], ["Si", 0.3331, 0.4994, 0.0574], ["Si", 0.4996, 0.8331, 0.0577], ["Si", 0.4999, 0.3331, 0.0575], ["Si", 0.6668, 0.6672, 0.057], ["Si", 0.832, 0.9992, 0.0572], ["Si", 0.6662, 0.1664, 0.0573], ["Si", 0.8324, 0.499, 0.0571], ["Si", 0.999, 0.8326, 0.0575], ["Si", 0.9998, 0.3335, 0.0575], ["C", 0.1667, 0.5, 0.0719], ["C", 0.3333, 0.8333, 0.0719], ["C", 0.1667, 1.0, 0.0719], ["C", 0.3333, 0.3333, 0.0719], ["C", 0.5, 0.6667, 0.0719], ["C", 0.5, 0.1667, 0.0719], ["C", 0.6667, 0.5, 0.0719], ["C", 0.8333, 0.8333, 0.0719], ["C", 0.6667, 1.0, 0.0719], ["C", 0.8333, 0.3333, 0.0719], ["C", 0.0, 0.6667, 0.0719], ["C", 0.0, 0.1667, 0.0719], ["Si", 0.1667, 0.5, 0.1153], ["Si", 0.3333, 0.8333, 0.1153], ["Si", 0.1667, 1.0, 0.1153], ["Si", 0.3333, 0.3333, 0.1153], ["Si", 0.5, 0.6667, 0.1153], ["Si", 0.5, 0.1667, 0.1153], ["Si", 0.6667, 0.5, 0.1153], ["Si", 0.8333, 0.8333, 0.1153], ["Si", 0.6667, 1.0, 0.1153], ["Si", 0.8333, 0.3333, 0.1153], ["Si", 0.0, 0.6667, 0.1153], ["Si", 0.0, 0.1667, 0.1153], ["C", 0.1667, 0.6667, 0.1298], ["C", 0.3333, 0.0, 0.1298], ["C", 0.1667, 0.1667, 0.1298], ["C", 0.3333, 0.5, 0.1298], ["C", 0.5, 0.8333, 0.1298], ["C", 0.5, 0.3333, 0.1298], ["C", 0.6667, 0.6667, 0.1298], ["C", 0.8333, 0.0, 0.1298], ["C", 0.6667, 0.1667, 0.1298], ["C", 0.8333, 0.5, 0.1298], ["C", 0.0, 0.8333, 0.1298], ["C", 0.0, 0.3333, 0.1298], ["Si", 0.1667, 0.6667, 0.173], ["Si", 0.3333, 0.0, 0.173], ["Si", 0.1667, 0.1667, 0.173], ["Si", 0.3333, 0.5, 0.173], ["Si", 0.5, 0.8333, 0.173], ["Si", 0.5, 0.3333, 0.173], ["Si", 0.6667, 0.6667, 0.173], ["Si", 0.8333, 0.0, 0.173], ["Si", 0.6667, 0.1667, 0.173], ["Si", 0.8333, 0.5, 0.173], ["Si", 0.0, 0.8333, 0.173], ["Si", 0.0, 0.3333, 0.173], ["C", 1.0, 0.5, 0.1873], ["C", 0.1667, 0.8333, 0.1873], ["C", 0.0, 0.0, 0.1873], ["C", 0.1667, 0.3333, 0.1873], ["C", 0.3333, 0.6667, 0.1873], ["C", 0.3333, 0.1667, 0.1873], ["C", 0.5, 0.5, 0.1873], ["C", 0.6667, 0.8333, 0.1873], ["C", 0.5, 1.0, 0.1873], ["C", 0.6667, 0.3333, 0.1873], ["C", 0.8333, 0.6667, 0.1873], ["C", 0.8333, 0.1667, 0.1873], ["Si", 1.0, 0.5, 0.2306], ["Si", 0.1667, 0.8333, 0.2306], ["Si", 0.0, 0.0, 0.2306], ["Si", 0.1667, 0.3333, 0.2306], ["Si", 0.3333, 0.6667, 0.2306], ["Si", 0.3333, 0.1667, 0.2306], ["Si", 0.5, 0.5, 0.2306], ["Si", 0.6667, 0.8333, 0.2306], ["Si", 0.5, 1.0, 0.2306], ["Si", 0.6667, 0.3333, 0.2306], ["Si", 0.8333, 0.6667, 0.2306], ["Si", 0.8333, 0.1667, 0.2306], ["C", 0.1667, 0.6667, 0.2451], ["C", 0.3333, 0.0, 0.2451], ["C", 0.1667, 0.1667, 0.2451], ["C", 0.3333, 0.5, 0.2451], ["C", 0.5, 0.8333, 0.2451], ["C", 0.5, 0.3333, 0.2451], ["C", 0.6667, 0.6667, 0.2451], ["C", 0.8333, 0.0, 0.2451], ["C", 0.6667, 0.1667, 0.2451], ["C", 0.8333, 0.5, 0.2451], ["C", 0.0, 0.8333, 0.2451], ["C", 0.0, 0.3333, 0.2451], ["H", 0.1667, 0.6667, 0.2696], ["H", 0.3333, 0.0, 0.2696], ["H", 0.1667, 0.1667, 0.2696], ["H", 0.3333, 0.5, 0.2696], ["H", 0.5, 0.8333, 0.2696], ["H", 0.5, 0.3333, 0.2696], ["H", 0.6667, 0.6667, 0.2696], ["H", 0.8333, 0.0, 0.2696], ["H", 0.6667, 0.1667, 0.2696], ["H", 0.8333, 0.5, 0.2696], ["H", 0.0, 0.8333, 0.2696], ["H", 0.0, 0.3333, 0.2696], ["O", 0.3765, 0.5361, 0.9082], ["O", 0.5098, 0.4934, 0.9618], ["O", 0.3226, 0.5798, 0.8395], ["O", 0.8339, 0.6004, 0.8439], ["Zr", 0.5413, 0.297, 0.7594], ["O", 0.4935, 0.3266, 0.9135], ["O", 0.6353, 0.8325, 0.9606], ["Zr", 0.6754, 0.9994, 0.8717], ["O", 0.6935, 0.5165, 0.7601], ["O", 0.9117, 0.5631, 0.7156], ["Zr", 0.4679, 0.8103, 0.9333], ["O", 0.5138, 0.0196, 0.6667], ["O", 0.362, 0.3072, 0.7749], ["O", 0.1844, 0.3424, 0.6652], ["O", 0.9697, 0.2605, 0.7318], ["O", 0.231, 0.4804, 0.7849], ["O", 0.8246, 0.7859, 0.7952], ["Zr", 0.93, 0.4227, 0.7441], ["O", 0.0089, 0.4414, 0.8488], ["O", 0.6719, 0.6123, 0.8945], ["O", 0.1839, 0.9959, 0.7707], ["Zr", 0.7695, 0.8391, 0.7528], ["O", 0.4849, 0.9373, 0.8442], ["O", 0.6377, 0.3438, 0.807], ["O", 0.3438, 0.3525, 0.8589], ["O", 0.9786, 0.9662, 0.7253], ["O", 0.6771, 0.3534, 0.6654], ["O", 0.8499, 0.4848, 0.9076], ["O", 0.2905, 0.0424, 0.8989], ["O", 0.2785, 0.7566, 0.7825], ["Zr", 0.3125, 0.8889, 0.8722], ["O", 0.3826, 0.0886, 0.7231], ["O", 0.522, 0.3654, 0.7131], ["O", 0.521, 0.0082, 0.9057], ["O", 0.1673, 0.8453, 0.6649], ["Sn", 0.339, 0.6415, 0.7545], ["O", 0.6975, 0.7078, 0.7144], ["O", 0.5374, 0.7937, 0.8903], ["O", 0.8319, 0.666, 0.6637], ["Zr", 0.5471, 0.7782, 0.7006], ["Zr", 0.0651, 0.6786, 0.9321], ["O", 0.3506, 0.0885, 0.842], ["Zr", 0.1578, 0.9995, 0.6988], ["O", 0.1585, 0.8302, 0.9634], ["O", 0.1578, 0.2077, 0.9073], ["O", 0.1456, 0.5559, 0.7295], ["O", 0.6617, 0.8389, 0.6629], ["O", 0.5595, 0.7516, 0.7616], ["Sn", 0.1555, 0.6778, 0.6936], ["O", 0.2577, 0.7501, 0.9093], ["O", 0.7325, 0.8297, 0.8523], ["O", 0.0073, 0.5133, 0.9622], ["Zr", 0.834, 0.4212, 0.8639], ["O", 0.7795, 0.0789, 0.8305], ["O", 0.677, 0.2159, 0.8623], ["O", 0.986, 0.9963, 0.9622], ["O", 0.3403, 0.6937, 0.6671], ["Zr", 0.1308, 0.1379, 0.7647], ["O", 0.8447, 0.1751, 0.9625], ["Zr", 0.147, 0.5919, 0.8175], ["O", 0.8446, 0.169, 0.6653], ["O", 0.5103, 0.5096, 0.6644], ["Zr", 0.3313, 0.3669, 0.9319], ["O", 0.6946, 0.2754, 0.7301], ["O", 0.3945, 0.8184, 0.7243], ["O", 0.1598, 0.3207, 0.962], ["Zr", 0.3221, 0.3985, 0.814], ["Sn", 0.5492, 0.1872, 0.6936], ["O", 0.6439, 0.3151, 0.9604], ["Zr", 0.4567, 0.1316, 0.9311], ["O", 0.3382, 0.1719, 0.6668], ["Sn", 0.8599, 0.7665, 0.8736], ["Zr", 0.6889, 0.4991, 0.9314], ["Zr", 0.2171, 0.1411, 0.8674], ["Zr", 0.3458, 0.3824, 0.695], ["O", 0.0249, 0.5191, 0.6648], ["O", 0.2006, 0.2018, 0.7188], ["O", 0.3974, 0.5623, 0.7176], ["Zr", 0.4869, 0.6052, 0.8681], ["O", 0.4868, 0.0882, 0.7787], ["O", 0.328, 0.6661, 0.9633], ["O", 0.831, 0.6488, 0.9612], ["O", 0.0003, 0.7797, 0.9032], ["O", 0.9735, 0.5016, 0.7861], ["Sn", 0.3148, 0.9223, 0.7548], ["Zr", 0.9726, 0.1369, 0.9356], ["O", 0.1316, 0.1854, 0.8152], ["O", 0.018, 0.9663, 0.8557], ["Zr", 0.8978, 0.9942, 0.8206], ["O", 0.1677, 0.755, 0.8434], ["O", 0.7218, 0.965, 0.7198], ["Zr", 0.5364, 0.1308, 0.8241], ["O", 0.9114, 0.0396, 0.7756], ["O", 0.842, 0.065, 0.9002], ["O", 0.016, 0.0177, 0.6661], ["Sn", 0.7223, 0.5702, 0.8043], ["O", 0.331, 0.1694, 0.9622], ["Zr", 0.7311, 0.548, 0.7004], ["O", 0.541, 0.5454, 0.8229], ["O", 0.4786, 0.9878, 0.9627], ["O", 0.1513, 0.8297, 0.7218], ["Zr", 0.9152, 0.1077, 0.7017]]}, "structure_after_r2scan": {"lattice_angstrom": [[9.228, 5.328, 0.0], [-9.228, 5.328, 0.0], [0.0, 0.0, 43.668]], "sites_fractional": [["Si", 0.0068, 0.5063, 0.6284], ["Si", 0.1698, 0.8378, 0.6268], ["Si", 0.0032, 0.0044, 0.6277], ["Si", 0.1704, 0.3373, 0.6274], ["Si", 0.3372, 0.6727, 0.6277], ["Si", 0.3357, 0.1694, 0.6279], ["Si", 0.5047, 0.5057, 0.6272], ["Si", 0.6706, 0.8377, 0.6264], ["Si", 0.5049, 0.0055, 0.6283], ["Si", 0.6715, 0.3387, 0.6272], ["Si", 0.8364, 0.6698, 0.6271], ["Si", 0.8371, 0.1705, 0.628], ["C", 0.1711, 0.6719, 0.6131], ["C", 0.3373, 0.0042, 0.6136], ["C", 0.1699, 0.1698, 0.6133], ["C", 0.337, 0.5054, 0.6135], ["C", 0.5031, 0.8383, 0.6134], ["C", 0.5025, 0.3365, 0.6137], ["C", 0.67, 0.6704, 0.6127], ["C", 0.8374, 0.0041, 0.6131], ["C", 0.6703, 0.1711, 0.6136], ["C", 0.838, 0.5032, 0.6134], ["C", 0.0029, 0.8375, 0.6134], ["C", 0.0034, 0.3375, 0.6139], ["Si", 0.1674, 0.6674, 0.57], ["Si", 0.3341, 0.0008, 0.5701], ["Si", 0.1672, 0.1669, 0.5701], ["Si", 0.3339, 0.5011, 0.5701], ["Si", 0.5001, 0.8342, 0.57], ["Si", 0.5001, 0.3336, 0.5701], ["Si", 0.667, 0.6671, 0.5698], ["Si", 0.8343, 0.0007, 0.57], ["Si", 0.6672, 0.1673, 0.5702], ["Si", 0.8341, 0.5001, 0.5701], ["Si", 0.0003, 0.834, 0.57], ["Si", 0.0004, 0.334, 0.5703], ["C", 0.1667, 0.5, 0.5556], ["C", 0.3333, 0.8333, 0.5556], ["C", 0.1667, 1.0, 0.5556], ["C", 0.3333, 0.3333, 0.5556], ["C", 0.5, 0.6667, 0.5556], ["C", 0.5, 0.1667, 0.5556], ["C", 0.6667, 0.5, 0.5556], ["C", 0.8333, 0.8333, 0.5556], ["C", 0.6667, 1.0, 0.5556], ["C", 0.8333, 0.3333, 0.5556], ["C", 0.0, 0.6667, 0.5556], ["C", 0.0, 0.1667, 0.5556], ["Si", 0.1667, 0.5, 0.5122], ["Si", 0.3333, 0.8333, 0.5122], ["Si", 0.1667, 1.0, 0.5122], ["Si", 0.3333, 0.3333, 0.5122], ["Si", 0.5, 0.6667, 0.5122], ["Si", 0.5, 0.1667, 0.5122], ["Si", 0.6667, 0.5, 0.5122], ["Si", 0.8333, 0.8333, 0.5122], ["Si", 0.6667, 1.0, 0.5122], ["Si", 0.8333, 0.3333, 0.5122], ["Si", 0.0, 0.6667, 0.5122], ["Si", 0.0, 0.1667, 0.5122], ["C", 0.1667, 0.6667, 0.4978], ["C", 0.3333, 0.0, 0.4978], ["C", 0.1667, 0.1667, 0.4978], ["C", 0.3333, 0.5, 0.4978], ["C", 0.5, 0.8333, 0.4978], ["C", 0.5, 0.3333, 0.4978], ["C", 0.6667, 0.6667, 0.4978], ["C", 0.8333, 0.0, 0.4978], ["C", 0.6667, 0.1667, 0.4978], ["C", 0.8333, 0.5, 0.4978], ["C", 0.0, 0.8333, 0.4978], ["C", 0.0, 0.3333, 0.4978], ["Si", 0.1667, 0.6667, 0.4546], ["Si", 0.3333, 0.0, 0.4546], ["Si", 0.1667, 0.1667, 0.4546], ["Si", 0.3333, 0.5, 0.4546], ["Si", 0.5, 0.8333, 0.4546], ["Si", 0.5, 0.3333, 0.4546], ["Si", 0.6667, 0.6667, 0.4546], ["Si", 0.8333, 0.0, 0.4546], ["Si", 0.6667, 0.1667, 0.4546], ["Si", 0.8333, 0.5, 0.4546], ["Si", 0.0, 0.8333, 0.4546], ["Si", 0.0, 0.3333, 0.4546], ["C", 1.0, 0.5, 0.4403], ["C", 0.1667, 0.8333, 0.4403], ["C", 0.0, 0.0, 0.4403], ["C", 0.1667, 0.3333, 0.4403], ["C", 0.3333, 0.6667, 0.4403], ["C", 0.3333, 0.1667, 0.4403], ["C", 0.5, 0.5, 0.4403], ["C", 0.6667, 0.8333, 0.4403], ["C", 0.5, 1.0, 0.4403], ["C", 0.6667, 0.3333, 0.4403], ["C", 0.8333, 0.6667, 0.4403], ["C", 0.8333, 0.1667, 0.4403], ["Si", 1.0, 0.5, 0.3969], ["Si", 0.1667, 0.8333, 0.3969], ["Si", 0.0, 0.0, 0.3969], ["Si", 0.1667, 0.3333, 0.3969], ["Si", 0.3333, 0.6667, 0.3969], ["Si", 0.3333, 0.1667, 0.3969], ["Si", 0.5, 0.5, 0.3969], ["Si", 0.6667, 0.8333, 0.3969], ["Si", 0.5, 1.0, 0.3969], ["Si", 0.6667, 0.3333, 0.3969], ["Si", 0.8333, 0.6667, 0.3969], ["Si", 0.8333, 0.1667, 0.3969], ["C", 0.1667, 0.6667, 0.3825], ["C", 0.3333, 0.0, 0.3825], ["C", 0.1667, 0.1667, 0.3825], ["C", 0.3333, 0.5, 0.3825], ["C", 0.5, 0.8333, 0.3825], ["C", 0.5, 0.3333, 0.3825], ["C", 0.6667, 0.6667, 0.3825], ["C", 0.8333, 0.0, 0.3825], ["C", 0.6667, 0.1667, 0.3825], ["C", 0.8333, 0.5, 0.3825], ["C", 0.0, 0.8333, 0.3825], ["C", 0.0, 0.3333, 0.3825], ["H", 0.1667, 0.6667, 0.358], ["H", 0.3333, 0.0, 0.358], ["H", 0.1667, 0.1667, 0.358], ["H", 0.3333, 0.5, 0.358], ["H", 0.5, 0.8333, 0.358], ["H", 0.5, 0.3333, 0.358], ["H", 0.6667, 0.6667, 0.358], ["H", 0.8333, 0.0, 0.358], ["H", 0.6667, 0.1667, 0.358], ["H", 0.8333, 0.5, 0.358], ["H", 0.0, 0.8333, 0.358], ["H", 0.0, 0.3333, 0.358], ["Si", 0.9981, 0.4973, 0.9995], ["Si", 0.1624, 0.8288, 0.0007], ["Si", 0.9928, 0.9924, 0.0003], ["Si", 0.1608, 0.327, 0.0005], ["Si", 0.3278, 0.6614, 0.0008], ["Si", 0.3284, 0.1617, 0.0004], ["Si", 0.4991, 0.4958, 0.9998], ["Si", 0.6592, 0.83, 0.9985], ["Si", 0.493, 0.9924, 0.0012], ["Si", 0.6605, 0.3249, 0.9991], ["Si", 0.8301, 0.6601, 0.9993], ["Si", 0.8308, 0.1638, 1.0], ["C", 0.1632, 0.6631, 0.015], ["C", 0.3289, 0.9965, 0.0147], ["C", 0.1616, 0.1608, 0.0143], ["C", 0.3306, 0.4944, 0.0136], ["C", 0.4951, 0.8284, 0.015], ["C", 0.4967, 0.3288, 0.0143], ["C", 0.6646, 0.6647, 0.0129], ["C", 0.8275, 0.9951, 0.0141], ["C", 0.6623, 0.161, 0.0137], ["C", 0.8283, 0.4931, 0.0136], ["C", 0.9948, 0.8275, 0.0142], ["C", 0.9974, 0.3309, 0.0143], ["Si", 0.166, 0.6661, 0.0578], ["Si", 0.3325, 0.9994, 0.0578], ["Si", 0.1658, 0.1656, 0.0576], ["Si", 0.3328, 0.4988, 0.0574], ["Si", 0.4994, 0.8327, 0.0578], ["Si", 0.4996, 0.3326, 0.0575], ["Si", 0.6666, 0.6667, 0.057], ["Si", 0.8318, 0.9988, 0.0573], ["Si", 0.6661, 0.1659, 0.0574], ["Si", 0.8322, 0.4985, 0.0572], ["Si", 0.9987, 0.832, 0.0575], ["Si", 0.9997, 0.3332, 0.0575], ["C", 0.1667, 0.5, 0.0719], ["C", 0.3333, 0.8333, 0.0719], ["C", 0.1667, 1.0, 0.0719], ["C", 0.3333, 0.3333, 0.0719], ["C", 0.5, 0.6667, 0.0719], ["C", 0.5, 0.1667, 0.0719], ["C", 0.6667, 0.5, 0.0719], ["C", 0.8333, 0.8333, 0.0719], ["C", 0.6667, 1.0, 0.0719], ["C", 0.8333, 0.3333, 0.0719], ["C", 0.0, 0.6667, 0.0719], ["C", 0.0, 0.1667, 0.0719], ["Si", 0.1667, 0.5, 0.1153], ["Si", 0.3333, 0.8333, 0.1153], ["Si", 0.1667, 1.0, 0.1153], ["Si", 0.3333, 0.3333, 0.1153], ["Si", 0.5, 0.6667, 0.1153], ["Si", 0.5, 0.1667, 0.1153], ["Si", 0.6667, 0.5, 0.1153], ["Si", 0.8333, 0.8333, 0.1153], ["Si", 0.6667, 1.0, 0.1153], ["Si", 0.8333, 0.3333, 0.1153], ["Si", 0.0, 0.6667, 0.1153], ["Si", 0.0, 0.1667, 0.1153], ["C", 0.1667, 0.6667, 0.1298], ["C", 0.3333, 0.0, 0.1298], ["C", 0.1667, 0.1667, 0.1298], ["C", 0.3333, 0.5, 0.1298], ["C", 0.5, 0.8333, 0.1298], ["C", 0.5, 0.3333, 0.1298], ["C", 0.6667, 0.6667, 0.1298], ["C", 0.8333, 0.0, 0.1298], ["C", 0.6667, 0.1667, 0.1298], ["C", 0.8333, 0.5, 0.1298], ["C", 0.0, 0.8333, 0.1298], ["C", 0.0, 0.3333, 0.1298], ["Si", 0.1667, 0.6667, 0.173], ["Si", 0.3333, 0.0, 0.173], ["Si", 0.1667, 0.1667, 0.173], ["Si", 0.3333, 0.5, 0.173], ["Si", 0.5, 0.8333, 0.173], ["Si", 0.5, 0.3333, 0.173], ["Si", 0.6667, 0.6667, 0.173], ["Si", 0.8333, 0.0, 0.173], ["Si", 0.6667, 0.1667, 0.173], ["Si", 0.8333, 0.5, 0.173], ["Si", 0.0, 0.8333, 0.173], ["Si", 0.0, 0.3333, 0.173], ["C", 1.0, 0.5, 0.1873], ["C", 0.1667, 0.8333, 0.1873], ["C", 0.0, 0.0, 0.1873], ["C", 0.1667, 0.3333, 0.1873], ["C", 0.3333, 0.6667, 0.1873], ["C", 0.3333, 0.1667, 0.1873], ["C", 0.5, 0.5, 0.1873], ["C", 0.6667, 0.8333, 0.1873], ["C", 0.5, 1.0, 0.1873], ["C", 0.6667, 0.3333, 0.1873], ["C", 0.8333, 0.6667, 0.1873], ["C", 0.8333, 0.1667, 0.1873], ["Si", 1.0, 0.5, 0.2306], ["Si", 0.1667, 0.8333, 0.2306], ["Si", 0.0, 0.0, 0.2306], ["Si", 0.1667, 0.3333, 0.2306], ["Si", 0.3333, 0.6667, 0.2306], ["Si", 0.3333, 0.1667, 0.2306], ["Si", 0.5, 0.5, 0.2306], ["Si", 0.6667, 0.8333, 0.2306], ["Si", 0.5, 1.0, 0.2306], ["Si", 0.6667, 0.3333, 0.2306], ["Si", 0.8333, 0.6667, 0.2306], ["Si", 0.8333, 0.1667, 0.2306], ["C", 0.1667, 0.6667, 0.2451], ["C", 0.3333, 0.0, 0.2451], ["C", 0.1667, 0.1667, 0.2451], ["C", 0.3333, 0.5, 0.2451], ["C", 0.5, 0.8333, 0.2451], ["C", 0.5, 0.3333, 0.2451], ["C", 0.6667, 0.6667, 0.2451], ["C", 0.8333, 0.0, 0.2451], ["C", 0.6667, 0.1667, 0.2451], ["C", 0.8333, 0.5, 0.2451], ["C", 0.0, 0.8333, 0.2451], ["C", 0.0, 0.3333, 0.2451], ["H", 0.1667, 0.6667, 0.2696], ["H", 0.3333, 0.0, 0.2696], ["H", 0.1667, 0.1667, 0.2696], ["H", 0.3333, 0.5, 0.2696], ["H", 0.5, 0.8333, 0.2696], ["H", 0.5, 0.3333, 0.2696], ["H", 0.6667, 0.6667, 0.2696], ["H", 0.8333, 0.0, 0.2696], ["H", 0.6667, 0.1667, 0.2696], ["H", 0.8333, 0.5, 0.2696], ["H", 0.0, 0.8333, 0.2696], ["H", 0.0, 0.3333, 0.2696], ["O", 0.3588, 0.5041, 0.9068], ["O", 0.5052, 0.4867, 0.9617], ["O", 0.3029, 0.5505, 0.8392], ["O", 0.8224, 0.5809, 0.8443], ["Zr", 0.5268, 0.2769, 0.7595], ["O", 0.4909, 0.3139, 0.9137], ["O", 0.6363, 0.8294, 0.9611], ["Zr", 0.6687, 0.9806, 0.8718], ["O", 0.6662, 0.4966, 0.7618], ["O", 0.8803, 0.5315, 0.7182], ["Zr", 0.4687, 0.8044, 0.9343], ["O", 0.5105, 0.0127, 0.6663], ["O", 0.3473, 0.2847, 0.7746], ["O", 0.1836, 0.3381, 0.6646], ["O", 0.9567, 0.2273, 0.7307], ["O", 0.2164, 0.4588, 0.7842], ["O", 0.807, 0.762, 0.7962], ["Zr", 0.9182, 0.3957, 0.7426], ["O", 0.9948, 0.4203, 0.8487], ["O", 0.663, 0.5985, 0.8943], ["O", 0.164, 0.9783, 0.7688], ["Zr", 0.7436, 0.8089, 0.7541], ["O", 0.4784, 0.9159, 0.8442], ["O", 0.6239, 0.3208, 0.8069], ["O", 0.3206, 0.3183, 0.8576], ["O", 0.9637, 0.9499, 0.7241], ["O", 0.6705, 0.3441, 0.6655], ["O", 0.8427, 0.4725, 0.908], ["O", 0.2872, 0.0236, 0.9007], ["O", 0.2592, 0.7346, 0.7813], ["Zr", 0.3067, 0.8681, 0.872], ["O", 0.3687, 0.0653, 0.722], ["O", 0.5149, 0.3484, 0.7127], ["O", 0.5188, 0.9942, 0.9059], ["O", 0.1708, 0.8415, 0.6649], ["Sn", 0.3217, 0.6187, 0.7538], ["O", 0.6803, 0.6871, 0.7146], ["O", 0.5243, 0.772, 0.8907], ["O", 0.8333, 0.6635, 0.664], ["Zr", 0.5349, 0.754, 0.6987], ["Zr", 0.0614, 0.6725, 0.9327], ["O", 0.3415, 0.0614, 0.8435], ["Zr", 0.1445, 0.983, 0.6986], ["O", 0.1566, 0.8255, 0.9634], ["O", 0.1518, 0.1863, 0.9088], ["O", 0.1304, 0.5347, 0.7278], ["O", 0.6692, 0.8413, 0.6636], ["O", 0.5379, 0.7243, 0.7639], ["Sn", 0.1683, 0.6746, 0.693], ["O", 0.2526, 0.7383, 0.9103], ["O", 0.7281, 0.8202, 0.8528], ["O", 0.0059, 0.5087, 0.9624], ["Zr", 0.8226, 0.4029, 0.8647], ["O", 0.7691, 0.0636, 0.8303], ["O", 0.6666, 0.198, 0.8629], ["O", 0.9822, 0.9889, 0.9628], ["O", 0.3418, 0.6851, 0.6662], ["Zr", 0.106, 0.1183, 0.7624], ["O", 0.842, 0.1685, 0.9628], ["Zr", 0.1318, 0.5662, 0.817], ["O", 0.8376, 0.1646, 0.6652], ["O", 0.5081, 0.5082, 0.6651], ["Zr", 0.3248, 0.3461, 0.9333], ["O", 0.6759, 0.2435, 0.7309], ["O", 0.3741, 0.792, 0.7227], ["O", 0.1563, 0.3125, 0.9623], ["Zr", 0.3038, 0.3707, 0.8132], ["Sn", 0.538, 0.1744, 0.6933], ["O", 0.6433, 0.311, 0.9609], ["Zr", 0.4568, 0.1203, 0.9313], ["O", 0.3363, 0.1674, 0.6666], ["Sn", 0.8503, 0.7501, 0.8731], ["Zr", 0.6843, 0.4911, 0.9319], ["Zr", 0.2068, 0.1137, 0.8697], ["Zr", 0.3354, 0.3628, 0.6942], ["O", 0.0243, 0.5205, 0.6654], ["O", 0.198, 0.1851, 0.7185], ["O", 0.3838, 0.5414, 0.7175], ["Zr", 0.4682, 0.5821, 0.8683], ["O", 0.4647, 0.0646, 0.7793], ["O", 0.3279, 0.661, 0.9636], ["O", 0.8274, 0.6425, 0.9613], ["O", 0.9914, 0.7678, 0.9029], ["O", 0.9592, 0.4708, 0.7849], ["Sn", 0.295, 0.9026, 0.7545], ["Zr", 0.9654, 0.1251, 0.936], ["O", 0.1074, 0.1661, 0.8116], ["O", 0.0115, 0.9475, 0.8546], ["Zr", 0.8875, 0.9792, 0.8199], ["O", 0.1608, 0.7307, 0.8439], ["O", 0.6941, 0.9358, 0.7211], ["Zr", 0.5274, 0.1086, 0.8241], ["O", 0.8854, 0.0103, 0.7746], ["O", 0.8337, 0.0473, 0.9007], ["O", 0.0092, 0.0096, 0.6658], ["Sn", 0.7046, 0.5472, 0.8054], ["O", 0.3315, 0.1637, 0.9624], ["Zr", 0.7207, 0.5342, 0.6981], ["O", 0.5249, 0.5189, 0.825], ["O", 0.4781, 0.982, 0.9632], ["O", 0.1328, 0.8067, 0.7213], ["Zr", 0.8823, 0.0717, 0.6999]]}, "definitions": "The barrier for holes is the channel's valence edge less the insulator's, and that for electrons is the insulator's conduction edge less the channel's. By our own rule, the glass's valence edge passes over one filled level for every 20 anions, which in oxides usually puts it 0.2 to 0.7 eV under the highest, and with nitrogen can put it further. Its conduction edge passes over up to as many empty levels that are spread over fewer than ten atoms.", "run_times": ["r²SCAN and HSE06 on the channel's crystal (8 atoms): 8 s on 16 vCPUs (Intel Xeon).", "melt, quench and vibrations of the glass with PET-MAD, 6 runs (105 atoms): 2,081 to 3,328 s each on 4 vCPUs (AMD EPYC).", "r²SCAN relaxation of the glass in the DFT code, 6 runs (105 atoms): 157 to 739 s each on 16 vCPUs (AMD EPYC, Intel Xeon).", "levels of the glass in the DFT code, once with HSE06 and twice with dielectric-dependent PBE0, 6 runs (105 atoms): 251 to 497 s each on 16 vCPUs (AMD EPYC, Intel Xeon).", "melt and quench of the insulator on the channel with PET-MAD, 10 runs (270 atoms): 1,268 to 1,880 s each on 16 vCPUs (AMD EPYC).", "r²SCAN relaxation of the stack in the DFT code, 10 runs (366 atoms): 175 to 508 s each on 16 vCPUs (AMD EPYC, Intel Xeon)."]}